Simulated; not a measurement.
{"step": "Si(CH3)(OC(CH3)(CHC(CH3)(O)))* → acac* + SiCH3*", "abbreviations": {"acac": "acetylacetonate, C5H7O2"}, "face": "Ru(0001)", "about": "Part of a network of reactions for the thermal atomic layer deposition of Ru on itself. The slab was cut from the crystal at rev-vdW-DF2's lattice (a = 2.711, c = 4.276 Å), and is 6.4 Å thick, with its lowest 50% of atoms held. In rev-vdW-DF2's tests of this slab with Cl, CO and an adatom, a finer k-mesh than the energies' moved an energy of adsorption by up to 0.01 eV (0.5%), a wider cell (where the site was the same) by 0.01 eV (0.6%), and more held layers by 0.07 eV (3.3%), where the percentages are of those energies' mean size.", "method": "Plane-wave PAW DFT in our DFT code. rev-vdW-DF2 made the structures and vibrations, from starts that learned potentials proposed, and r²SCAN+rVV10, optB88-vdW and RPBE are single points on those structures. optB88-vdW is close kin to rev-vdW-DF2, so their agreement shows little, and RPBE has no dispersion, so it binds large fragments too weakly. A star marks what is adsorbed. Each fragment is alone in its cell on a clean face, where a film that grows is crowded and rough. Energies are electronic, with no zero-point energy unless they say so. The slab is Ru64, with its lowest 32 atoms held, in a cell of 1.02 nm² by 25 Å, with a dipole correction. Its k-mesh is 2×2 shifted for structures and 3×3 shifted for energies, which are extrapolated from a Gaussian smearing of 0.2 eV. Each energy had a search for lower electronic states. rev-vdW-DF2's also tested for a magnet, and the other methods have spin only where it found one. Wavenumbers are with the slab held still, so by the reduced mass the stretch of a bond to one of its atoms is too low, by up to about half where that atom is much the lighter. Reactants and products are each at their lowest found, and apart, from runs that aren't among those timed here. Atoms count as bonded within 1.22 times the sum of their covalent radii plus 0.1 Å, and hollows of different stacking aren't told apart.", "search": "The learned potential PET-MAD began 18 scans and 40 guesses with the bonds half made, and refined the lowest, which it also tried at 24 other places. Another learned potential climbed from 32 copies of the lowest tops. DFT tried 5 of the lowest paths, and a lower one may exist. Moves between sites and conformers are taken to be faster than the step. One calculator jumped between all these structures, which is the likely cause of any warning on its trajectory's energy.", "known_errors": ["Against 15 barriers of small molecules on Ru, Rh, Ir and NiAl, derived from measurements (three are those of functionals that match molecular beams, one of them RPBE), the mean absolute error was 0.41 eV (46% of the mean size) in rev-vdW-DF2, 0.50 (55%) in r²SCAN+rVV10, 0.35 (39%) in optB88-vdW and 0.16 (18%) in RPBE. On average rev-vdW-DF2 put the 7 from the gas 0.56 eV (77%) too low, the 5 splittings on the surface 0.29 eV (31%) too low and the 3 recombinations 0.28 eV (22%) too high. In rev-vdW-DF2, 29 differences between them of over 0.2 eV (0.87 on average) were 58% off, and 86% had the right sign. So rev-vdW-DF2 missed our pass mark (0.2 eV and 25%, with differences under 50% off and 85% right in sign). RPBE met it. Trends between faces are barely tested. No measured case had a halogen, a precursor or a large ligand, or was on Mo or a silicide.", "A random 162 steps were searched again on PET-MAD alone, about three times as hard and from another seed. In rev-vdW-DF2 its top was over 0.1 eV lower (about 14% of a typical barrier) in 24, and that much higher in 11. Only 10 of the lower ones were converged saddles that lead to the products, and those were at most 0.5 eV lower.", "As a test of the program alone, VASP made r²SCAN+rVV10 single points on the same structures for 1099 steps of smaller fragments without spin. Its barriers differed from our DFT code's by a mean 0.004 eV (0.6% of their mean size), and by at most 0.03."], "outcome": "The top is a saddle that was converged on DFT's forces, with a negative curvature along its mode. DFT relaxations from its two sides gave the structures before and after it. Those could stop at 0.05 eV/Å, so either may be a shelf and no true minimum.", "top_above_the_reactants_eV": {"rev-vdW-DF2": 0.53, "r²SCAN+rVV10": 0.48, "optB88-vdW": 0.57, "RPBE": 0.45, "range": "0.12 eV, 24% of their mean size (0.09 eV without RPBE)"}, "reaction_energy_eV": {"rev-vdW-DF2": -0.06, "r²SCAN+rVV10": -0.08, "optB88-vdW": 0.0, "RPBE": -0.18, "range": "0.18 eV, of values near zero (0.08 eV without RPBE)", "signs": "too near zero to tell"}, "rates": {"about": "By transition-state theory, at kT/h over the highest in free energy of the top and the two sides, with no tunnelling, diffusion or count of equivalent paths. Where two fragments meet, a constant is per site, and is to be multiplied by both coverages. The adsorbate's atoms vibrate harmonically on a rigid slab, with imaginary modes and those under 50 cm⁻¹ raised to that, which understates the entropy of what is loosely bound.", "°C": [200, 300, 400], "forward": {"rev-vdW-DF2_zero_point_change_to_the_top_eV": -0.05, "rev-vdW-DF2_prefactor_over_the_top_at_300_°C_per_s": "2.6e+13", "log10_rate_constant_per_s": {"rev-vdW-DF2": [8.3, 9.2, 9.9], "r²SCAN+rVV10": [8.8, 9.7, 10.3], "optB88-vdW": [7.8, 8.8, 9.6], "RPBE": [9.1, 9.9, 10.5], "range": [1.3, 1.1, 0.9], "range_without_RPBE": [1.0, 0.9, 0.7]}}, "backward": {"rev-vdW-DF2_zero_point_change_to_the_top_eV": -0.04, "rev-vdW-DF2_prefactor_over_the_top_at_300_°C_per_s": "8.6e+12", "log10_rate_constant_per_s": {"rev-vdW-DF2": [7.1, 8.2, 8.9], "r²SCAN+rVV10": [7.5, 8.5, 9.1], "optB88-vdW": [7.3, 8.3, 9.0], "RPBE": [6.7, 7.8, 8.6], "range": [0.8, 0.7, 0.5], "range_without_RPBE": [0.4, 0.3, 0.2]}}}, "in_rev-vdW-DF2": {"apart": {"Si(CH3)(OC(CH3)(CHC(CH3)(O)))*": "Si to 3 Ru; O to 1 Ru (×2); C to 1 Ru (×2)", "acac*": "C to 1 Ru (×2); O to 2 Ru (×2); C to 2 Ru", "SiCH3*": "Si to 3 Ru"}, "along_the_path": {"before": {"eV_against_the_top_on_the_structures_mesh": -0.19, "parting_Si5–O6_Å": 1.87, "bonded": "Si to 3 Ru; O to 1 Ru (×2); C to 1 Ru; H to 1 Ru"}, "top": {"eV_against_the_top_on_the_structures_mesh": 0.0, "parting_Si5–O6_Å": 2.51, "bonded": "Si to 4 Ru; O to 1 Ru (×2); C to 1 Ru (×2); H to 1 Ru"}, "after": {"eV_against_the_top_on_the_structures_mesh": -0.24, "parting_Si5–O6_Å": 3.35, "bonded": "Si to 3 Ru; O to 1 Ru (×2); C to 1 Ru (×2); H to 1 Ru"}}, "at_the_top": {"bonds_to_the_slab_Å": {"Si5–Ru(s)": [2.31, 2.31, 2.93, 2.99], "O6–Ru(s)": [2.16], "C12–Ru(s)": [2.22], "C15–Ru(s)": [2.53], "H18–Ru(s)": [1.89], "O19–Ru(s)": [2.06]}, "own_bonds_Å": {"C1–Si5": 1.88, "O6–C7": 1.3, "C7–C8": 1.51, "C7–C12": 1.44, "C12–C14": 1.45, "C14–C15": 1.5, "C15–H18": 1.17, "C14–O19": 1.31}, "bader_charge_e": -0.16, "bader_charges_e": {"C1": -0.71, "Si5": 1.27, "O6": -1.11, "C7": 0.69, "C8": -0.01, "C12": -0.13, "C14": 0.65, "C15": -0.06, "O19": -1.05}, "work_function_eV": {"clean": 5.3, "with_it": 4.01}, "d_band_centre_of_the_bonded_atoms_when_clean_eV": -1.46, "largest_move_of_a_slab_atom_Å": 0.08, "wavenumbers_cm-1": "114i 66 81 92 108 115 117 136 186 196 215 232 249 260 295 309 333 375 402 454 501 576 606 702 725 732 797 869 882 939 971 983 1001 1124 1176 1203 1243 1316 1335 1344 1383 1387 1390 1396 1409 1431 1525 2136 2871 2935 2939 2943 3025 3031 3035 3044 3059", "structure_Å": "C1 0.00 0.00 3.70; H2 -0.98 -0.28 4.13; H3 0.73 -0.80 3.92; H4 0.35 0.94 4.17; Si5 -0.15 0.17 1.84; O6 -2.25 1.50 2.19; C7 -2.39 2.78 2.40; C8 -1.24 3.49 3.07; H9 -1.40 4.58 3.13; H10 -1.14 3.08 4.09; H11 -0.29 3.29 2.55; C12 -3.64 3.47 2.26; H13 -3.65 4.48 2.68; C14 -4.93 2.82 2.14; C15 -6.14 3.60 2.56; H16 -5.91 4.61 2.93; H17 -6.68 3.02 3.33; H18 -7.03 3.72 1.81; O19 -5.06 1.52 2.06; Ru(s) -0.91 -1.05 0.03; Ru(s) -2.22 1.34 0.03; Ru(s) 1.85 -1.00 0.04; Ru(s) 0.52 1.41 0.01; Ru(s) -3.56 3.73 0.06; Ru(s) -6.33 3.73 0.05; Ru(s) -4.96 1.32 0.02"}}, "run_times": ["a search for a fragment's poses with the learned potential PET-MAD (83 atoms): 896 s on 16 vCPUs (Intel Xeon).", "a search for a step's saddles with the learned potential PET-MAD (83 atoms): 511 s on 16 vCPUs (AMD EPYC).", "rev-vdW-DF2 search for a saddle and its ends in our DFT code, with the learned potential PET-MAD choosing the steps, 2 runs (83 atoms): 531 to 1,275 s each on 16 vCPUs (AMD EPYC, Intel Xeon).", "rev-vdW-DF2 relaxation of a slab in our DFT code (64 atoms): 29 s on 16 vCPUs (AMD EPYC).", "rev-vdW-DF2 single point on a slab in our DFT code, with a search for lower electronic states, 3 runs (64 to 83 atoms): 18 to 390 s each on 16 vCPUs (AMD EPYC).", "r²SCAN+rVV10 single point on a slab in our DFT code, with a search for lower electronic states, 2 runs (64 to 83 atoms): 115 to 151 s each on 16 vCPUs (AMD EPYC).", "optB88-vdW single point on a slab in our DFT code, with a search for lower electronic states, 2 runs (64 to 83 atoms): 35 to 63 s each on 16 vCPUs (AMD EPYC).", "RPBE single point on a slab in our DFT code, with a search for lower electronic states, 2 runs (64 to 83 atoms): 31 to 107 s each on 16 vCPUs (AMD EPYC, Intel Xeon).", "searches for saddles and their ends with a learned potential, and not DFT (83 atoms): 23 s on one shared H100.", "rev-vdW-DF2 force constants of an adsorbate by finite differences in our DFT code, 4 runs (83 atoms): 437 to 647 s each on 16 vCPUs (AMD EPYC, Intel Xeon)."]}